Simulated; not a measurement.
{"formula": "VPd2Pt", "space_group": "P2_1/m", "property": "orbital make-up of the electronic states", "method": {"name": "r²SCAN, with Löwdin's projections of the states", "program": "our DFT code", "known_error": "In our tests on 61 crystals, our DFT code and VASP agreed within 0.05 eV on a centre and 1 point on a share nine times in ten, but another choice of orbitals often changes a share by 10 to 60% of itself, and typically moves a centre by 0.1 eV, or by 0.3 for an early metal's d and 0.7 for a metal's p."}, "notes": ["Our DFT code projects the states on free atoms' orbitals, made orthogonal by Löwdin's method, and our own script averages over energy, so counts and shares are approximate.", "A shell's centre is the mean energy of the middle 80% of its filled states, over all its element's atoms, and its marks are the means around their 10% and 90% points. Its count includes its share of the bonds, so a formally empty shell has one too.", "Energies are from the Fermi level, and states are counted down to −12 eV, or −17 for V 3d. A shell may have gaps between its marks, so its centre is a mean and needn't be a level. Weight in a distant band can pull a mark far out, and the centre too.", "Densities of states are of both spins, and are converged to about 5%, except beside narrow peaks and in dips. Those at the Fermi level are averaged over about 0.1 eV, so beside a steep edge they take in its tail.", "The rest of the states lies in shells that aren't named, such as most elements' outer s, or in no orbital, as between the atoms. Most metals' empty p shells aren't projected on, so their neighbours' counts and shares take in part of that weight.", "These states are calculated without spin–orbit coupling, which would split Pt 5d.", "The remaining notes are on the crystal's structure and ground state.", "r²SCAN can give a metal moments that are too large, or that the real one lacks, and can choose the wrong order."], "values": {"filled_shells": {"V 3d": {"electrons_per_atom": 3.7, "centre_eV": -2.43, "lower_mark_eV": -5.3, "upper_mark_eV": -0.4}, "Pd 4d": {"electrons_per_atom": 9.3, "centre_eV": -3.18, "lower_mark_eV": -5.3, "upper_mark_eV": -1.2}, "Pt 5d": {"electrons_per_atom": 8.9, "centre_eV": -3.94, "lower_mark_eV": -5.6, "upper_mark_eV": -1.4}}, "states_at_the_fermi_level_per_eV_per_atom": 0.7, "mean_states_per_eV_per_atom_in_ranges_from_the_fermi_level": {"−1.5 to 0 eV": 0.96, "−0.3 to 0 eV": 0.59, "0 to 0.3 eV": 0.76, "0 to 1.5 eV": 1.04}, "shares_at_the_fermi_level_percent": {"V 3d": 45, "Pd 4d": 27, "Pt 5d": 13, "the rest": 14}, "states_at_the_fermi_level_per_eV_per_atom_of_its_element": {"V 3d": 1.27, "Pd 4d": 0.38, "Pt 5d": 0.38}}, "structure": {"cell": {"a": 5.275, "b": 4.25, "c": 5.423, "beta": 103.9}, "sites": [["V", "2e", 0.1285, 0.25, 0.2781], ["Pd", "2e", 0.6353, 0.25, 0.4164], ["Pd", "2e", 0.6553, 0.25, 0.9123], ["Pt", "2e", 0.1292, 0.25, 0.7774]], "relaxed_in": "r²SCAN", "starting_structure": "a calculated one from the Alexandria database"}, "ground_state": {"method": "r²SCAN", "program": "our DFT code", "energy_above_hull_meV_per_atom": 50, "magnetic_order": "antiferromagnetic"}, "notes_on_the_results": {"notes": ["Within 1.5 eV of the Fermi level the density of states, per eV and atom and averaged over about 0.1 eV, is highest (1.31) at +0.60 eV. Within 1.5 eV of the Fermi level it is lowest (0.54) at −0.20 eV."]}, "run_times": {"this_property": ["Our DFT code, r²SCAN single point with density of states (8 atoms, 392 k-points, 2,704-point k-mesh for the density of states, spin-polarised): 3.4 min on 16 vCPUs (Intel Xeon)."]}}